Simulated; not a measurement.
{"material": "amorphous Hf₅₉La₂₄Al₁₇ oxide", "nominal_atomic_percent": {"Al": 6.08, "Hf": 21.11, "La": 8.59, "O": 64.22}, "how_its_cells_were_made": "The learned potential PET-MAD-S 1.6 cooled 6 melts of about 100 atoms (starting temperature 4200 to 4500 K) at 93 to 99 K/ps, with its pressure corrected to DFT's, to 45% of their starting temperature, and then to 300 K in a few ps. VASP, in r²SCAN+rVV10 without spin, then relaxed each glass's atoms and volume at 0 K. Springs kept the hot anions from pairing. So fast a quench leaves more disorder than a real glass has, and the composition may really crystallise or unmix.", "cell": "Number 1 of 6. One cell's values scatter about the glass's.", "atoms_in_the_cell": {"Al": 6, "Hf": 21, "La": 8, "O": 63}, "structure": {"method": "A learned potential's quench, last relaxed in r²SCAN+rVV10 by our DFT code.", "cubic_cell_side_angstrom": 10.963, "positions_angstrom": {"Al": [[8.62, 3.95, 8.02], [3.52, 1.34, 10.6], [9.16, 1.61, 2.85], [5.9, 5.45, 10.71], [6.01, 0.13, 4.52], [4.57, 1.92, 6.41]], "Hf": [[8.82, 7.18, 7.43], [2.75, 4.83, 6.47], [2.88, 4.6, 9.76], [6.67, 0.03, 0.75], [0.36, 5.24, 1.47], [6.09, 4.99, 5.76], [1.44, 7.73, 7.57], [1.44, 1.78, 4.35], [3.53, 9.74, 9.34], [7.94, 2.3, 5.8], [0.37, 7.91, 10.59], [7.28, 4.91, 2.94], [4.28, 7.05, 3.97], [0.67, 2.17, 0.81], [5.94, 2.94, 9.12], [6.96, 10.52, 7.95], [9.75, 0.03, 10.15], [8.33, 2.95, 0.39], [2.74, 10.08, 5.73], [8.25, 7.58, 0.46], [3.29, 7.19, 1.03]], "La": [[5.09, 7.21, 8.17], [0.9, 1.85, 8.04], [0.62, 8.1, 3.84], [7.67, 8.57, 3.7], [9.78, 10.37, 6.07], [10.39, 4.95, 5.39], [3.86, 3.57, 2.24], [3.53, 10.59, 2.49]], "O": [[7.82, 3.83, 9.57], [4.51, 8.2, 2.31], [1.74, 8.77, 9.43], [8.27, 9.07, 7.77], [5.5, 4.42, 3.71], [6.94, 6.4, 7.03], [8.05, 6.65, 2.2], [7.35, 9.16, 1.28], [4.46, 10.31, 4.71], [6.98, 3.63, 7.22], [4.23, 5.47, 0.39], [0.41, 1.07, 5.9], [1.59, 3.77, 2.01], [8.56, 0.94, 1.29], [4.5, 3.68, 6.28], [1.27, 6.26, 6.13], [7.04, 10.03, 5.5], [9.46, 7.29, 5.63], [9.52, 5.36, 7.76], [4.32, 6.16, 5.92], [3.2, 8.91, 7.41], [2.51, 3.65, 8.01], [8.24, 3.14, 2.54], [8.14, 0.98, 7.22], [6.56, 1.96, 10.83], [3.04, 1.05, 6.35], [6.75, 4.51, 0.96], [0.89, 9.09, 6.18], [7.92, 4.35, 4.88], [1.53, 3.65, 5.32], [2.66, 1.49, 1.13], [10.04, 6.5, 0.35], [5.23, 4.88, 9.13], [4.18, 2.93, 10.27], [5.42, 1.41, 7.95], [3.12, 5.98, 2.82], [10.15, 3.77, 0.97], [9.67, 8.98, 10.82], [1.47, 3.26, 10.26], [10.82, 5.9, 3.24], [10.59, 10.88, 8.42], [8.69, 1.12, 4.42], [5.98, 1.69, 5.31], [4.08, 8.09, 10.4], [1.52, 8.21, 1.39], [2.9, 8.28, 4.61], [3.32, 1.89, 3.66], [9.75, 9.38, 3.83], [5.34, 9.52, 8.46], [10.92, 1.83, 2.88], [6.35, 6.64, 4.28], [10.67, 7.54, 8.56], [1.7, 6.03, 10.93], [0.37, 0.26, 0.36], [7.62, 10.72, 9.86], [6.05, 0.17, 2.73], [9.6, 3.05, 6.82], [4.63, 10.91, 0.06], [2.81, 6.16, 8.27], [9.78, 2.06, 10.13], [1.75, 10.66, 4.01], [2.69, 0.59, 9.28], [6.86, 6.84, 10.21]]}}, "density": {"method": "The volume that VASP's r²SCAN+rVV10 gave after the learned potential's quench.", "known_error": "It was 4% from the measured density (root mean square) in 45 oxide glasses and dense films.", "g_per_cm3": 7.6}, "thermal_conductivity": {"method": "Calculated by the harmonic theory of Allen and Feldman, in r²SCAN+rVV10 without spin, by our plane-wave PAW DFT code. That relaxed the cell's atoms again at its volume, to 0.003 eV/Å, and found its force constants by perturbation theory, at 500 eV and Γ. They were interpolated to 4×4×4 wavevectors, with the long-ranged forces of the Born charges. A mode's diffusivity sums its couplings to the others by the heat flux, and we gave that sum's delta function a Gaussian's standard deviation of 1.1 meV, which is four spacings of the lower half of the modes. The modes have Bose–Einstein statistics, and the structure is frozen at every temperature. Anharmonicity, the long free paths of sound waves, any electrons' heat and a film's interfaces are left out.", "known_error": "It usually reads low, and it failed its check on films. For about 55 bulk oxide glasses at room temperature, it gave a median 0.8 of the measured value, and 0.65 to 1.1 for eight in ten. About a quarter of those were measured as diffusivities, which we multiplied by our own heat capacities. For 19 oxide and nitride films the median was 0.8 too, but that range was 0.5 to 1.6, and it predicted the changes between one laboratory's films no better than assuming none. In–Zn and In–Ga–Zn oxides read 0.45 to 0.75, and no oxide of Hf or Zr could be checked. Other temperatures are nearly unchecked, and the cold values can be much lower still, as Si₃N₄'s was at 100 K.", "cautions": ["Some of these results are doubtful; see the notes after them."], "at_300_k_w_per_m_k": 0.754, "along_x_y_and_z_at_300_k_w_per_m_k": [0.762, 0.778, 0.723], "by_temperature_w_per_m_k": {"100 K": 0.389, "150 K": 0.527, "200 K": 0.629, "250 K": 0.702, "300 K": 0.754, "400 K": 0.819, "500 K": 0.856, "600 K": 0.878}, "notes_on_the_results": {"cautions": ["In this cell, some interpolated modes away from Γ are imaginary, and are left out."]}}, "dielectric_response": {"method": "Perturbation theory in r²SCAN+rVV10 by our DFT code, on a shifted 2×2×2 mesh, with the ions' part from the harmonic modes at Γ. One soft mode can dominate that part in a cell.", "known_error": "These weren't themselves checked against measurements. In 356 oxide cells both constants were a median 2% above those of a method in VASP, whose static constant erred by about 25% against measured oxides. That one was 1.6 to 1.8 times too high for five of nine films with much La or Zr, and only 0.4 to 0.6 of the four highest measured constants, those of Nb₂O₅, SrTa₂O₆, LaLuO₃ and a bismuth borate.", "electronic_dielectric_constant": 3.99, "static_dielectric_constant": 22.8, "mean_born_charges_e": {"Al": 2.87, "Hf": 4.79, "La": 4.18, "O": -2.4}}, "run_times": ["r²SCAN+rVV10 relaxation, perturbation theory with a field and Allen–Feldman sums in our DFT code (98 atoms): 730 s on 16 vCPUs (AMD EPYC)."]}